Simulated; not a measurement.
{"formula": "Pr3MoO7", "space_group": "P2_12_12_1", "property": "magnetic ordering temperature, exchange couplings and magnons", "method": {"name": "r²SCAN+U (U = 2.7 eV on Mo) fit to collinear orders' energies, with a classical Monte Carlo", "program": "Our DFT code and UppASD 6.0.2", "known_error": "On oxides and fluorides with a U it was mostly too low, and came within a quarter of the measured ordering temperature for 7 of 9 in our first test but only 1 of 11 in a second, where it gave 0.1 to 2 times the measured one, and it was far too high for a ferromagnetic iodide."}, "notes": ["These values belong to the calculated collinear order, which may well not be the real one, and another order would have others.", "The couplings are from the energies of collinear orders, with the relaxed crystal held. 15 runs were made, in cells of up to 88 atoms. The k-meshes have 12 to 27 points.", "The magnons are from linear spin-wave theory without anisotropy.", "The Curie–Weiss temperature is much rougher than an ordering temperature, and can have the wrong sign where couplings compete.", "A coupling's neighbours are the number of such pairs that an atom of its first site has, on average.", "With the same couplings, quantum spins S would have mean-field and Curie–Weiss temperatures (S + 1)/S times as large as these classical ones.", "With a U the couplings and magnons may still be too strong. Classical spins order too low, which can hide that in the temperature.", "The remaining notes are on the crystal's structure and ground state.", "Pr is calculated as trivalent, with its 4f electrons held in the core, so their moment and levels are left out. Its PAW file is pslibrary's, regenerated with an added f projector that was set by agreement with VASP.", "Pr's filled 4f level can really lie above the anions' bands, and narrow the gap greatly.", "The gap in r²SCAN+U may be too narrow, but a U on Mo or W can also open a gap in a crystal that is really a metal.", "r²SCAN+U can choose the wrong magnetic order, or give one to a crystal that really has none.", "A U can give moments to a compound with one d electron that really has none, as it does the metal SrVO₃, and VO₂, whose ions really pair."], "structure": {"cell": {"a": 7.682, "b": 7.649, "c": 10.978}, "sites": [["Pr", "4a", 0.0403, 0.0126, 0.2454], ["Pr", "4a", 0.1926, 0.2541, 0.5209], ["Pr", "4a", 0.2061, 0.2454, 0.9657], ["Mo", "4a", 0.0042, 0.5004, 0.7496], ["O", "4a", 0.0068, 0.7648, 0.3826], ["O", "4a", 0.038, 0.7488, 0.118], ["O", "4a", 0.082, 0.2556, 0.7438], ["O", "4a", 0.1252, 0.5544, 0.6088], ["O", "4a", 0.1759, 0.9642, 0.6284], ["O", "4a", 0.1877, 0.5344, 0.8721], ["O", "4a", 0.2086, 0.9604, 0.8719]], "relaxed_in": "r²SCAN+U (U = 2.7 eV on Mo)", "starting_structure": "a measured one from the Crystallography Open Database"}, "values": {"neel_temperature_without_4f_moments_K": 16, "mean_field_temperature_without_4f_moments_K": 64, "curie_weiss_temperature_without_4f_moments_K": -58, "model_keeps_the_order": true, "magnon_bandwidth_meV": 34, "fastest_magnon_speed_km_per_s": 19, "slowest_magnon_speed_km_per_s": 3.6, "mean_spins_with_what_they_induce_μB": {"Mo": 1.0}, "chief_couplings": [{"pair": "Mo–Mo", "distance_Å": 3.83, "neighbours": 2, "spins": "opposed", "J_meV": -7.88}, {"pair": "Mo–Mo", "distance_Å": 7.65, "neighbours": 2, "spins": "parallel", "J_meV": 0.12}, {"pair": "Mo–Mo", "distance_Å": 7.71, "neighbours": 2, "spins": "parallel", "J_meV": 0.19}, {"pair": "Mo–Mo", "distance_Å": 7.71, "neighbours": 2, "spins": "parallel", "J_meV": 0.11}]}, "ground_state": {"method": "r²SCAN+U", "program": "our DFT code", "energy_above_hull_meV_per_atom": 0, "magnetic_order_without_4f_moments": "antiferromagnetic"}, "notes_on_the_results": {"notes": ["They are fitted to E = −Σ J e·e over pairs of unit vectors, so a positive J favours parallel spins. There are 7 couplings, out to 7.7 Å, which take in those of longer bonds. Of the couplings, 3 are too small to tell from none, and taken as none. The fit has no separate term for 2 bonds within that reach, the shortest at 7.72 Å, so their couplings are either missing or taken in by others. The fit misses the energies by 0.02 meV per spin, where those energies span 16 meV per spin. The 4f spins of Pr are left out, since those electrons are held in the core. So these results are for the other spins alone. In the real crystal the 4f spins couple to those, which can change the order, its temperature and its magnons, most where the other spins' own couplings are weak.", "All of one atom's couplings add up to: Mo +16.6 meV. In such a sum each counts as positive where it favours this order. In the model, parallel spins lie 16 meV per spin above this order, with the structure held.", "In the model this order is stable against every small turn, so no spiral, canting or other order lies lower."]}, "run_times": {"this_property": ["Our DFT code, r²SCAN+U single point, 15 runs (spin-polarised): from 35 s (44 atoms, 3×3×3 k-mesh) to 1.9 min (88 atoms, 12 k-points) on 16 vCPUs (AMD EPYC), summing to 18 min.", "UppASD, classical Heisenberg Monte Carlo temperature scan with the model's ground state and spin waves (4 spins and 16 couplings per cell, supercells of some thousands of spins): 13 s on 16 vCPUs (Intel Xeon).", "Together these used 4.7 vCPU-hours."]}}